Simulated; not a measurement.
{"formula": "ZnZrCl6", "space_group": "P-31c", "property": "band gap", "method": {"name": "HSE06, without phonons or spin–orbit coupling, but for the values that name the coupling", "program": "dft"}, "notes": ["HSE06's band edges were sought on its k-mesh, at points where the ground state's bands lie at or near their edges, and where its own levels pointed to a narrower gap. So a place that symmetry doesn't fix is usually taken from those bands, and is only rough.", "Coordinates of k are in the reciprocal axes of the conventional cell."], "values": {"band_gap_eV": 4.61, "gap_type": "indirect", "valence_top_at": "near k = (0.65, −0.32, 0.13)", "conduction_bottom_at": "Γ", "least_direct_gap_eV": 4.65, "least_direct_gap_at": "Γ", "band_gap_with_spin_orbit_eV": 4.6}, "structure": {"cell": {"a": 6.249, "c": 11.737}, "sites": [["Zn", "2a", 0, 0, 0.25], ["Zr", "2c", "1/3", "2/3", 0.25], ["Cl", "12i", 0.019, 0.3312, 0.1297]], "relaxed_in": "r²SCAN+rVV10", "starting_structure": "a calculated one, made by putting other elements into a structure from the Materials Project or the Crystallography Open Database and relaxing it with the learned potential PET-OMat"}, "ground_state": {"method": "r²SCAN+rVV10", "program": "dft", "energy_above_hull_meV_per_atom": 8, "band_gap_eV": 3.67, "magnetic_order": "none"}, "notes_on_the_results": {"notes": ["The gap with spin–orbit coupling is HSE06's, less the 0.01 eV that the coupling takes from the gap in r²SCAN on this structure."], "on_the_method": {"known_error": "In our tests on ten ionic halides to which it gave 4 to 6 eV, HSE06 was 1.1 to 2.6 eV narrower than the measured band gap."}}, "run_times": {"this_property": ["HSE06 single point with band energies (16 atoms, 18 k-points, bands at 5 k-points): 21 s on 16 vCPUs (AMD EPYC).", "r²SCAN single point, 2 runs (16 atoms): 9 s (32 k-points) and 28 s (144 k-points) on 4 vCPUs (Intel Xeon).", "r²SCAN single point with band energies (16 atoms, 32 k-points, bands at 39 k-points): 4 s on 16 vCPUs (AMD EPYC).", "r²SCAN single point with band energies (16 atoms, 32 k-points, bands at 23 k-points): 25 s on 4 vCPUs (Intel Xeon).", "r²SCAN+SOC single point with band energies (16 atoms, 32 k-points, with a search for the band edges over many further k-points): 16 s on 16 vCPUs (Intel Xeon).", "Together these used 15 vCPU-minutes.", "Of these, the runs added for a study of the band edges with spin–orbit coupling (methods run: r²SCAN, r²SCAN+SOC) used 9.5 vCPU-minutes.", "A calculation may also rest on runs that weren't added for it."]}}